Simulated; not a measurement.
{"formula": "LaNiC2", "space_group": "Amm2", "property": "the elastic constants, and the bulk, shear and Young's moduli, in a hybrid", "method": {"name": "small strains in a hybrid, starting from the crystal as relaxed in PBE0", "program": "dft", "run_in": "PBE0", "as_run": ["The DFT code strained the relaxed crystal in PBE0. Its stresses are corrected for a coarse k-mesh by runs of r²SCAN. r²SCAN has next to no gap there, so a second coarse mesh checks that correction. With unscreened exchange a metal's shear constants may be further off."], "in_general": "The crystal is strained slightly along each independent direction, in the hybrid that relaxed it and its own magnetic order. Each cell's atoms are relaxed on a coarse k-mesh, and r²SCAN's change of stress on a fine one corrects for that, except in a magnetic or correlated insulator, or where a strain nearly closes r²SCAN's gap. The moduli are Hill's means at 0 K. The DFT code relaxes the crystal and each strained cell's atoms, and gives the stresses. Our own scripts combine them and fit the constants.", "caveats": ["Those differ slightly, which adds to the error of any difference between the runs, and can by itself fail a check."]}, "caution": "Some of these results are doubtful; see the notes after them.", "structure": {"cell": {"a": 3.962, "b": 4.53, "c": 6.154}, "sites": [["La", "2a", 0, 0, 0], ["Ni", "2b", 0.5, 0, 0.391], ["C", "4e", 0.5, 0.1484, 0.697]], "relaxed_in": "PBE0", "starting_structure": "a calculated one from the Materials Project"}, "values": {"bulk_modulus_in_GPa": 142, "shear_modulus_in_GPa": 88, "Young's_modulus_in_GPa": 219}, "notes_on_the_results": {"notes": ["The DFT code strained the relaxed crystal in PBE0. Its stresses are corrected for a coarse k-mesh by runs of r²SCAN. r²SCAN has next to no gap there, so a second coarse mesh checks that correction. With unscreened exchange a metal's shear constants may be further off.", "Elastic constants in GPa (atoms relaxed under strains of about 2%, x along a and y in the plane of a and b): C₁₁ = 205, C₁₂ = 81.3, C₁₃ = 71.7, C₂₂ = 302, C₂₃ = 113, C₃₃ = 269, C₄₄ = 124, C₅₅ = 85.6, C₆₆ = 70.4.", "A polycrystal, by Hill's mean: bulk modulus 142 GPa, shear modulus 88.1 GPa, Young's modulus 219 GPa, Poisson's ratio 0.24.", "With 729 k-points on the coarse mesh in place of 500, the bulk and shear moduli are 142 and 89.1 GPa, and single strains' stiffnesses move by up to 5%.", "Held at PBE0's lattice and not its own, and with its atoms relaxed, r²SCAN gives a bulk modulus of 145 GPa and a shear modulus of 83.2 GPa."], "on_the_method": {"caveats": ["With 729 k-points on the coarse mesh in place of 500, the bulk and shear moduli are 142 and 89.1 GPa, and single strains' stiffnesses move by up to 5%."]}}, "run_times": {"this_calculation": ["r²SCAN relaxation in a fixed cell for the elastic constants, 7 runs (4 atoms, 19×19×19 k-mesh): from 55 s (5 steps) to 3.6 min (6 steps) on 16 vCPUs, summing to 14 min.", "PBE0 relaxation in a fixed cell for the elastic constants, 6 runs (4 atoms, 500 k-points): from 2.5 min (4 steps) to 7.3 min (7 steps) on 16 vCPUs (AMD EPYC), summing to 32 min.", "r²SCAN single point for the elastic constants, 12 runs (4 atoms): from 6 s (500 k-points) to 10 s (9×9×9 k-mesh) on 4 vCPUs (AMD EPYC), summing to 94 s.", "r²SCAN single point for the elastic constants, 6 runs (4 atoms, 19×19×19 k-mesh): 19 to 24 s each on 16 vCPUs (AMD EPYC), summing to 2.1 min.", "PBE0 single point for the elastic constants, 6 runs (4 atoms, 9×9×9 k-mesh): 90 s to 2.5 min each on 16 vCPUs (AMD EPYC), summing to 12 min.", "Together these used 16 vCPU-hours."]}}